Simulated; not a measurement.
{"formula": "Sr2Pt4CuSb3", "space_group": "P-4m2", "property": "relaxed structure and formation energy", "method": {"name": "r²SCAN", "program": "our DFT code", "known_error": "On compounds other than oxides and halides in our tests, it missed measured formation enthalpies by 0.06 eV per atom and volumes by 1.6% on average. Its competing phases and elements may have used any of our builds. Put on one zero, their energies agreed within 0.13 meV per atom in nine of ten, but about one magnetic run in fifty ended in another state."}, "notes": ["A learned potential took the relaxation's first steps, and DFT finished it. No distortion of lower symmetry was looked for, except any that an order of spins or orbitals brings, so the crystal may be unstable against one.", "The values with spin–orbit coupling rest on a further run, with no atom moved. All the others leave it out. In our tests on six compounds, our DFT code and VASP differed by 0.01 eV per atom on average in the coupling's effect on the formation energy.", "The hull is built from a list of measured and predicted phases of these elements, in the same method. Most of those were relaxed by a learned potential and then loosely by DFT, which in a few left the potential's cell as it was.", "In our tests the cohesive energies of 22 transition metals missed by 0.4 eV per atom on average, and a compound carries its elements' errors in proportion.", "The states at the Fermi level are averaged over about 0.1 eV.", "A label such as Pt1 counts that element's sites, in the structure's order.", "The formation energy is relative to fcc Sr (ferromagnetic in r²SCAN, unlike the real metal; the moments lower that metal by about 8 meV per Sr atom), fcc Pt, fcc Cu and rhombohedral Sb.", "Our list of phases has no other structure of this formula, so none was compared."], "values": {"formation_energy_eV_per_atom": -0.794, "energy_above_hull_meV_per_atom": 5, "cohesive_energy_eV_per_atom": 4.58, "band_gap_eV": 0.0, "states_at_fermi_level_per_eV_per_atom": 0.38, "unenhanced_sommerfeld_coefficient_mJ_per_K2_per_mol_of_atoms": 0.91, "density_g_per_cm3": 10.42, "volume_Å3_per_atom": 22.05, "magnetic_order": "none", "formation_energy_with_spin_orbit_eV_per_atom": -0.762, "band_gap_with_spin_orbit_eV": 0.0, "states_at_fermi_level_with_spin_orbit_per_eV_per_atom": 0.39, "dimensions_of_bonding": 3, "is_polar": false, "nearest_neighbours_Å": {"Pt–Sb": 2.6, "Pt–Cu": 2.61, "Sr–Cu": 3.43}, "neighbours": {"Sr": "2 Cu at 3.43 Å, 6 Sb (2 at 3.43 and 4 at 3.50 Å) and 8 Pt (4 at 3.50 and 4 at 3.52 Å) [1 more Sb at 4.05 Å]", "Pt1 and Pt2": "4 Sb at 2.68 Å, 4 Pt at 3.25 Å and 4 Sr at 3.52 Å", "Pt3": "3 Sb (1 at 2.60 and 2 at 2.61 Å), 2 Cu at 2.61 Å and 4 Sr at 3.50 Å", "Cu": "4 Pt at 2.61 Å, 4 Sb at 3.25 Å and 4 Sr at 3.43 Å", "Sb1": "4 Pt at 2.61 Å, 4 Cu at 3.25 Å and 4 Sr at 3.43 Å", "Sb2": "5 Pt (1 at 2.60 and 4 at 2.68 Å) and 4 Sr at 3.50 Å [1 more Sr at 4.05 Å]"}, "lowest_mixture_of_other_formulas": [{"formula": "SrPtSb", "space_group": "I4_1md", "share_of_atoms": 0.346, "formation_energy_eV_per_atom": -1.09, "structure_is_from": "Alexandria"}, {"formula": "SrPt4Sb6", "space_group": "C2/c", "share_of_atoms": 0.339, "formation_energy_eV_per_atom": -0.691, "structure_is_by_analogy": true}, {"formula": "SrPt3Cu2", "space_group": "P6/mmm", "share_of_atoms": 0.3, "formation_energy_eV_per_atom": -0.587, "structure_is_from": "OQMD"}, {"formula": "SrPt3", "space_group": "R-3m", "share_of_atoms": 0.015, "formation_energy_eV_per_atom": -0.782, "structure_is_from": "OQMD"}], "energy_above_that_mixture_meV_per_atom": 5}, "structure": {"cell": {"a": 4.595, "c": 10.443}, "sites": [["Sr", "2g", 0, 0.5, 0.2557], ["Pt", "1a", 0, 0, 0], ["Pt", "1b", 0.5, 0.5, 0], ["Pt", "2g", 0, 0.5, 0.6189], ["Cu", "1c", 0.5, 0.5, 0.5], ["Sb", "1d", 0, 0, 0.5], ["Sb", "2g", 0, 0.5, 0.8682]], "relaxed_in": "r²SCAN", "before_relaxation": {"source": "a calculated one from the Alexandria database", "space_group": "P-4m2", "cell": {"a": 4.644, "c": 10.484}, "sites": [["Sr", "2g", 0, 0.5, 0.2557], ["Pt", "1a", 0, 0, 0], ["Pt", "1b", 0.5, 0.5, 0], ["Pt", "2g", 0, 0.5, 0.6191], ["Cu", "1c", 0.5, 0.5, 0.5], ["Sb", "1d", 0, 0, 0.5], ["Sb", "2g", 0, 0.5, 0.869]]}}, "notes_on_the_results": {"notes": ["The relaxed crystal is itself among the listed phases, one from Alexandria.", "No lower state came from starting with parallel or opposed spins."]}, "run_times": {"relaxation_and_ground_state": ["The learned potential PET-MAD, first guess at the structure, which DFT may not use (10 atoms): 12 s on 4 vCPUs (Intel Xeon).", "Our DFT code, r²SCAN single point, 8 runs: from 7 s (10 atoms, 144 k-points, light settings) to 57 s (20 atoms, 72 k-points, spin-polarised, light settings) on 4 vCPUs (AMD EPYC), summing to 3.1 min.", "Our DFT code, r²SCAN single point, 2 runs (20 atoms, 72 k-points, spin-polarised, light settings): 24 to 32 s each on 16 vCPUs (AMD EPYC).", "Our DFT code, r²SCAN relaxation (10 atoms, 192 k-points, 5 steps): 14 s on 16 vCPUs (AMD EPYC).", "Our DFT code, r²SCAN single point with band energies (10 atoms, 196 k-points, bands at 121 k-points): 22 s on 16 vCPUs (AMD EPYC).", "Our DFT code, r²SCAN single point with density of states (10 atoms, 147 k-points, 1,176-point k-mesh for the density of states): 15 s on 16 vCPUs (AMD EPYC).", "Our DFT code, r²SCAN+SOC single point with density of states (10 atoms, 147 k-points, 1,176-point k-mesh for the density of states): 46 s on 16 vCPUs (AMD EPYC).", "Together these used 54 vCPU-minutes."]}}